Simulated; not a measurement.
{"formula": "TlMnBr3", "space_group": "Pnma", "property": "magnetic ordering temperature, exchange couplings and magnons", "method": {"name": "r²SCAN+U+rVV10 (U = 1.7 eV on Mn) fit to collinear orders' energies, with a classical Monte Carlo", "program": "The DFT code and UppASD 6.0.2", "known_error": "On oxides and fluorides with a U it was mostly too low, and came within a quarter of the measured ordering temperature for 7 of 9 in our first test but only 1 of 11 in a second, where it gave 0.1 to 2 times the measured one, and it was far too high for a ferromagnetic iodide."}, "notes": ["These values belong to the calculated collinear order, which may well not be the real one, and another order would have others.", "The couplings are from the energies of collinear orders, with the relaxed crystal held. 12 runs were made, in cells of up to 40 atoms. The k-meshes have 8 to 16 points.", "The Curie–Weiss temperature is much rougher than an ordering temperature, and can have the wrong sign where couplings compete.", "With the same couplings, quantum spins S would have mean-field and Curie–Weiss temperatures (S + 1)/S times as large as these classical ones.", "With a U the couplings and magnons may still be too strong. Classical spins order too low, which can hide that in the temperature.", "The values leave out spin–orbit coupling.", "The remaining notes are on the crystal's structure and ground state.", "In our tests on five chlorides and bromides, the gap in r²SCAN with a U was up to 1.5 eV too narrow.", "With spin–orbit coupling a gap in r²SCAN+U+rVV10 is usually too narrow, so it needn't be nearer the real one than the gap without.", "r²SCAN+U+rVV10 can choose the wrong magnetic order, or give one to a crystal that really has none."], "caution": "Some of these results are doubtful; see the notes after them.", "values": {"neel_temperature_K": null}, "structure": {"cell": {"a": 9.318, "b": 3.995, "c": 15.209}, "sites": [["Tl", "4c", 0.0609, 0.25, 0.1751], ["Mn", "4c", 0.3372, 0.25, 0.9437], ["Br", "4c", 0.2182, 0.25, 0.7892], ["Br", "4c", 0.3296, 0.25, 0.5041], ["Br", "4c", 0.4752, 0.25, 0.103]], "relaxed_in": "r²SCAN+U+rVV10 (U = 1.7 eV on Mn)", "starting_structure": "a calculated one from the Open Quantum Materials Database"}, "ground_state": {"method": "r²SCAN+U+rVV10", "program": "dft", "energy_above_hull_meV_per_atom": 0, "magnetic_order": "antiferromagnetic"}, "notes_on_the_results": {"notes": ["The fit is too poor for any of the figures below to be given as a value. Such a misfit comes from couplings of more than two spins, from orbitals that are filled differently in different orders, or from longer couplings than could be fitted.", "They are fitted to E = −Σ J e·e over pairs of unit vectors, so a positive J favours parallel spins. There are 5 couplings, out to 8.0 Å, which take in those of longer bonds. Of the couplings, 4 are too small to tell from none, and taken as none. The fit has no separate term for 2 bonds within that reach, the shortest at 6.93 Å, so their couplings are either missing or taken in by others. The model lacks a coupling between spins two steps apart along a row of neighbours, at 8.0 Å, which no order in a merely doubled cell can show. The fit misses the energies by 0.32 meV per spin, where those energies span 2.3 meV per spin. The spins are Mn 5.0 μB, by the orders' net moments.", "The chief couplings in meV, each with the first atom's number of such neighbours: Mn–Mn +0.92 (2 at 4.02 Å).", "All of one atom's couplings add up to: Mn +1.84 meV.", "In the model this order is stable against every small turn, so no spiral, canting or other order lies lower.", "In a classical Monte Carlo (UppASD) it orders at 0.19 K, against 7.1 K in mean field. Its couplings of over a twentieth of the strongest join the spins only into chains. The Monte Carlo's figure then rests on what little holds the order together, and on the shape of the sample that was simulated, so it isn't given as a value. Whether and where the real crystal orders would also depend on quantum fluctuations and on the anisotropy, which is left out. The Curie–Weiss temperature is +7.1 K for these classical spins.", "Magnons, by UppASD's linear spin-wave theory without anisotropy: their band is 1.5 meV wide, and a softer mode lies below the long waves, so no speed is given for them."]}, "run_times": {"this_property": ["r²SCAN+U+rVV10 single point, 9 runs (spin-polarised): from 9 s to 52 s (both of those: 40 atoms, 12 k-points) on 16 vCPUs, summing to 3.4 min.", "r²SCAN+U+rVV10 single point, 3 runs (20 atoms, 16 k-points, spin-polarised): 28 to 33 s each on 4 vCPUs (Intel Xeon), summing to 91 s.", "UppASD, classical Heisenberg Monte Carlo temperature scan with the model's ground state and spin waves (4 spins and 4 couplings per cell, supercells of some thousands of spins): 24 s on 16 vCPUs (AMD EPYC).", "Together these used 67 vCPU-minutes."]}}